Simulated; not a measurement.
{"formula": "CaB4O7", "space_group": "Pmn2_1", "property": "point defect", "of": {"defect": "B vacancy", "site": ["B", "4b", 0.2493, 0.8218, 0.0164]}, "method": {"name": "HSE06 supercell at one k-point, with the atoms held where r²SCAN left them after a search in PBEsol, and corrected for its size", "program": "VASP 6.6.1, with our DFT code for the band gap and the permittivities, and pydefect 0.10.1 for the correction", "known_error": "This sort of defect wasn't checked systematically, but donors' levels deeper than 0.1 eV were 0.3 eV from measured ones on average, and anion vacancies' 0.5 eV; it binds localised holes less deeply than our study in r²SCAN, by up to 2 eV in the widest gaps."}, "notes": ["Only the nearest neighbours are listed, so longer bonds may be left out.", "The remaining notes are on the crystal's structure and ground state.", "A real form can lie above another if it is made at high pressure or temperature. DFT can also misrank two forms, as r²SCAN puts rutile above anatase, and hcp Co above bcc.", "The gap in r²SCAN is typically 20 to 30% too narrow, by our tests."], "caution": "Some of these results are doubtful; see the notes after them.", "values": {"host_band_gap_eV": 8.59, "stable_charges": [3, 2, 1, -1, -2, -3], "transition_levels": [{"charges": "+3/+2", "above_valence_band_eV": 0.56, "below_conduction_band_eV": 8.03}, {"charges": "+2/+1", "above_valence_band_eV": 0.7, "below_conduction_band_eV": 7.89}, {"charges": "+1/-1", "above_valence_band_eV": 1.75, "below_conduction_band_eV": 6.84}, {"charges": "-1/-2", "above_valence_band_eV": 2.86, "below_conduction_band_eV": 5.73}, {"charges": "-2/-3", "above_valence_band_eV": 2.98, "below_conduction_band_eV": 5.61}]}, "structure": {"cell": {"a": 10.583, "b": 4.367, "c": 4.192}, "sites": [["Ca", "2a", 0, 0.1955, 0], ["B", "4b", 0.1206, 0.6731, 0.4933], ["B", "4b", 0.2493, 0.8218, 0.0164], ["O", "2a", 0, 0.7831, 0.6033], ["O", "4b", 0.1336, 0.7229, 0.1529], ["O", "4b", 0.1378, 0.3522, 0.5704], ["O", "4b", 0.2251, 0.8629, 0.6571]], "relaxed_in": "r²SCAN", "starting_structure": "a calculated one from the Materials Project"}, "ground_state": {"method": "r²SCAN", "program": "our DFT code", "energy_above_hull_meV_per_atom": 6, "magnetic_order": "none"}, "notes_on_the_results": {"notes": ["Charges from +3 to −3 were calculated, in a supercell of 120 atoms whose images lie 9.5 Å apart. There, at one mean-value k-point, away from Γ, VASP relaxed 61 defect structures with PBEsol, and then, with r²SCAN, the best at each charge that the defect held. A relaxation stops, often at its first step in the second functional, once it is predicted to gain under 4 meV more in the first or 8 meV in the second, and that gain is counted. One that runs out of steps may have up to 50 meV left. The size correction (after Kumagai and Oba) uses a static permittivity of 9.9 to 13.5 by axis. Of two sites it is on the one that is lowest at a charge of −3, by 1.11 eV in PBEsol. Its other charges were started only there, and on another site its levels may differ.", "VASP then ran HSE06 on seven of the defect's structures and on the perfect cell, with the atoms held. Those are the states that were stable in r²SCAN or might become so, and the hybrid hasn't tested any other charge. The valence-band top is the perfect cell's highest level, moved by r²SCAN's step from its k-point to the true top, and the gap of 8.6 eV is HSE06's by our DFT code.", "As the Fermi level rises through the gap, the defect's charge goes from +3 to +2, then +1, then −1, then −2, then −3. (+3/+2) lies 0.56 eV above the valence-band top and 8.03 eV below the conduction-band bottom. (+2/+1) lies 0.70 eV above the valence-band top and 7.89 eV below the conduction-band bottom. (+1/−1) lies 1.75 eV above the valence-band top and 6.84 eV below the conduction-band bottom. It takes more than one electron at once (negative U), and there the charge 0 lies 0.23 eV higher. (−1/−2) lies 2.86 eV above the valence-band top and 5.73 eV below the conduction-band bottom. (−2/−3) lies 2.98 eV above the valence-band top and 5.61 eV below the conduction-band bottom.", "Counting from the valence-band top, the study from r²SCAN's energies, in the same gap, has (+3/+2) at 0.31 eV; (+2/+1) at 0.97 eV; (+1/−1) at 1.78 eV; (−1/−2) unsettled at 1.99 eV; (−2/−3) at 3.75 eV. That study's energy at a charge of −2 isn't plain r²SCAN's, whose self-interaction tends to spread a carrier. The trapped hole's energy is taken from its orbital, as calculated in the same structure without that carrier.", "At a charge of −3, its 4 nearest O (at first 1.42 to 1.54 Å away) move about 0.25 Å outwards. At a charge of −2, with one unpaired electron and 73% of the atoms' spin on one O, its 4 nearest O (at first 1.42 to 1.54 Å away) move about 0.2 Å outwards. At a charge of −1, its 4 nearest O (at first 1.42 to 1.54 Å away) move by up to 0.2 Å outwards and 0.2 Å inwards, and two O have formed a bond of 1.51 Å. At a charge of +1, one O atom nearby moves 1.3 Å, into the empty site, and then has 2 O at 1.41 to 1.50 Å. At a charge of +2, with one unpaired electron and 76% of the atoms' spin on two O, one O atom nearby moves 1.2 Å, into the empty site, and then has 2 O at 1.41 Å.", "At a charge of 0, HSE06 leaves a force of 1.4 eV/Å, net of any in the perfect cell, on an atom of a localised state that misses being stable by 0.23 eV, so that state might gain up to some tenths of an eV by relaxing. With self-interaction taken out, the study in r²SCAN traps a hole 3.75 eV from the valence-band top, at a charge of −2. Methods can differ by half an eV or more on such a carrier, even on one structure.", "At a charge of +1 at least one starting structure didn't settle, or rearranged the whole cell, and is left out. At a charge of −1 or above, the vacancy's holes can bond the anions around it in many ways. So further starting structures brought those anions together, or moved one towards the empty site. The most promising new structures, if any, were also relaxed in r²SCAN, and count where it finds them clearly lower. A still lower one isn't ruled out.", "The charges +2 and −2 are stable by 0.07 eV at most, which is within this method's error, so they may not all be stable. In the study in r²SCAN, the last hole at a charge of +3 and +2 is bound hardly more deeply, if at all, than one that traps itself in the perfect crystal, which gains 1.11 eV with its self-interaction avoided. So it may belong or pass to the host, and those charges may not be stable. HSE06 often makes so wide a gap too narrow, by a few tenths of an eV or, in the widest, by over 2 eV, so levels may lie further from one edge or both than is given, and one just inside the true gap may be missed.", "The remaining notes are on the crystal's structure and ground state.", "The crystal lies 6 meV per atom above another structure of this formula, one from the Materials Project in space group P2_1/c."]}, "run_times": {"this_property": ["Our DFT code, r²SCAN single point (24 atoms, 60 k-points): 12 s on 4 vCPUs (AMD EPYC).", "Our DFT code, HSE06 single point with band energies (24 atoms, 36 k-points, bands at 2 k-points): 41 s on 16 vCPUs (AMD EPYC).", "Our DFT code, r²SCAN single point with band energies (24 atoms, 147 k-points, bands at 4 k-points): 20 s on 4 vCPUs (AMD EPYC).", "Our DFT code, r²SCAN DFPT Γ-point phonons, permittivity and Born charges with their ground state (24 atoms, 60 k-points, further k-points of its own for the field's response): 46 s on 16 vCPUs (AMD EPYC).", "pydefect, finite-size charge corrections, 73 runs: 2 to 9 s each on 4 vCPUs, summing to 3.4 min.", "Its runs, timed or not, include those on the perfect crystal, and the semilocal search for the defect's structures."]}}